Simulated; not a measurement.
{"material": "amorphous Ti₀.₆Si₀.₄O₁.₄₅N₀.₃₆ on InP", "family": "amorphous insulators on silicon, germanium and other cubic channels", "design": {"channel": "InP", "host": "Ti", "guest": "Si", "share": 0.4, "nitrogen": 0.2}, "what": "one periodic stack of amorphous Ti₀.₆Si₀.₄O₁.₄₅N₀.₃₆ and InP(001), with two interfaces", "formula": "In48Ti33N22O89P40Si22", "method": "A stack is periodic, with two abrupt interfaces on InP(001), and has no native oxide, interlayer, hydrogen or fixed charge. Both of the channel's faces end in In. The insulator has just enough extra anions to take the electrons of the faces' cut bonds. The insulator was melted and quenched between the faces by the learned potential PET-MAD, with every mass set to 25 u, under restraints that keep the channel whole, its back bonds free of anions, the anions apart and the film unpolarised. Then r²SCAN relaxed it for up to about eight steps at one k-point, with the channel's inner planes held, and lined up the two sides by the potentials at their atoms. The insulator's edges are medians over 6 cells of the glass alone, which PET-MAD quenched and r²SCAN relaxed. They are from PBE0 with 1/ε∞ of exact exchange, in one snapshot of PET-MAD's zero-point and 300 K vibrations. The channel's edges are HSE06's at r²SCAN's lattice, with the valence edge raised as spin–orbit coupling raises r²SCAN's. The code is our DFT code, but for the channel's lattice and spin–orbit shift and the glass's ε∞, which are VASP's.", "check_against_measurements": {"summary": "This method failed its check, against internal photoemission from one group on 12 channels and photoemission from seven groups on silicon. Between channels, a change in the insulator's conduction edge over the channel's valence edge was 0.68 eV off (root mean square), where 0.5 was allowed and predicting no change gives 0.70. A change of insulator was 0.69 eV off for electrons, against 0.64, and 0.87 for holes, against 0.92. Without silica, both were about twice as far off as predicting no change. Against internal photoemission, the conduction edges of insulators other than silica lay 0.5 eV too low on silicon, on average, and 0.5 eV too high on germanium. Barriers for holes were 0.7 eV too high on average, and Al₂O₃'s and HfO₂'s on silicon 0.9 to 2.3 eV too high. Nine of the alloy channels weren't compared, SiGe among them. The channel's gap, which the barrier for electrons subtracts, is unchecked, as are the density, the permittivity and the bonds.", "properties": {}}, "caveats": ["The potential feels no long-range field, and it sets where the ions near the interface end up, and so the interface's dipole. Melting eight pairs again in r²SCAN moved their mean barriers by up to 0.7 eV, and the standard errors leave that out.", "A stack has a gap if r²SCAN gives it over 0.3 eV at its one k-point. The others are averaged in, and the mean is unsound if they are the majority.", "By our own rule, a cell is partly crystallised if its cations' strongest Bragg peak is over half a perfect crystal's. Glassy ones have 0.15 to 0.4 of it, and some lie between.", "The hybrid's gaps of these glasses can miss those of real films by about 2 eV either way. Silica's is 9.9 eV against a measured 8.9 (Afanas'ev and Stesmans, 2000)."], "this_stack": {"electron_barrier_ev": 1.307, "hole_barrier_ev": 2.084, "r2scan_gap_at_one_k_point_ev": 1.405}, "mean_of_all_stacks": {"electron_barrier_ev": 1.77, "hole_barrier_ev": 1.621, "percent_with_a_gap": 100.0}, "partly_crystallised": false, "strongest_bragg_peak_of_the_cations": 0.145, "mean_atom_of_the_channel_faces": {"bonds_to_insulator_anions": 2.25, "bonds_to_insulator_cations": 0.375, "bonds_along_the_face": 0.0, "share_with_under_four_bonds": 0.0}, "largest_force_left_ev_angstrom": 0.177, "quench_ps": 13.8, "structure_from_learned_potential": {"lattice_angstrom": [[11.81, 0.0, 0.0], [0.0, 11.81, 0.0], [0.0, 0.0, 32.483]], "sites_fractional": [["In", 0.9985, 0.0161, 0.4497], ["In", 0.2336, 0.2584, 0.4483], ["In", 0.9583, 0.4898, 0.4604], ["In", 0.2301, 0.7613, 0.4591], ["In", 0.4788, 0.9862, 0.4527], ["In", 0.7376, 0.2493, 0.4384], ["In", 0.4641, 0.4776, 0.4553], ["In", 0.73, 0.7642, 0.4606], ["P", 0.107, 0.3913, 0.4101], ["P", 0.3696, 0.127, 0.41], ["P", 0.1252, 0.8834, 0.4071], ["P", 0.3608, 0.6292, 0.4137], ["P", 0.6083, 0.3857, 0.4063], ["P", 0.8745, 0.1252, 0.4008], ["P", 0.615, 0.8741, 0.4082], ["P", 0.8577, 0.6279, 0.4123], ["In", 0.0035, 0.2557, 0.3618], ["In", 0.2507, 0.0001, 0.3623], ["In", 0.9951, 0.7476, 0.3667], ["In", 0.2458, 0.5029, 0.3645], ["In", 0.4957, 0.2469, 0.3623], ["In", 0.746, 0.9927, 0.3621], ["In", 0.4924, 0.7426, 0.3646], ["In", 0.7494, 0.5034, 0.3631], ["P", 0.125, 0.125, 0.3181], ["P", 0.375, 0.375, 0.3181], ["P", 0.125, 0.625, 0.3181], ["P", 0.375, 0.875, 0.3181], ["P", 0.625, 0.125, 0.3181], ["P", 0.875, 0.375, 0.3181], ["P", 0.625, 0.625, 0.3181], ["P", 0.875, 0.875, 0.3181], ["In", 0.0, 0.0, 0.2727], ["In", 0.25, 0.25, 0.2727], ["In", 0.0, 0.5, 0.2727], ["In", 0.25, 0.75, 0.2727], ["In", 0.5, 0.0, 0.2727], ["In", 0.75, 0.25, 0.2727], ["In", 0.5, 0.5, 0.2727], ["In", 0.75, 0.75, 0.2727], ["P", 0.125, 0.375, 0.2272], ["P", 0.375, 0.125, 0.2272], ["P", 0.125, 0.875, 0.2272], ["P", 0.375, 0.625, 0.2272], ["P", 0.625, 0.375, 0.2272], ["P", 0.875, 0.125, 0.2272], ["P", 0.625, 0.875, 0.2272], ["P", 0.875, 0.625, 0.2272], ["In", 0.0, 0.25, 0.1818], ["In", 0.25, 0.0, 0.1818], ["In", 0.0, 0.75, 0.1818], ["In", 0.25, 0.5, 0.1818], ["In", 0.5, 0.25, 0.1818], ["In", 0.75, 0.0, 0.1818], ["In", 0.5, 0.75, 0.1818], ["In", 0.75, 0.5, 0.1818], ["P", 0.125, 0.125, 0.1363], ["P", 0.375, 0.375, 0.1363], ["P", 0.125, 0.625, 0.1363], ["P", 0.375, 0.875, 0.1363], ["P", 0.625, 0.125, 0.1363], ["P", 0.875, 0.375, 0.1363], ["P", 0.625, 0.625, 0.1363], ["P", 0.875, 0.875, 0.1363], ["In", 0.0039, 0.9978, 0.089], ["In", 0.2452, 0.2526, 0.0908], ["In", 0.9996, 0.504, 0.0889], ["In", 0.2564, 0.745, 0.0905], ["In", 0.5028, 0.9991, 0.0902], ["In", 0.7573, 0.2447, 0.0907], ["In", 0.5091, 0.4907, 0.0939], ["In", 0.7559, 0.7479, 0.0902], ["P", 0.1193, 0.3722, 0.0435], ["P", 0.3791, 0.132, 0.0483], ["P", 0.1452, 0.882, 0.0444], ["P", 0.3906, 0.6162, 0.0504], ["P", 0.6373, 0.3767, 0.0468], ["P", 0.887, 0.1323, 0.0422], ["P", 0.6337, 0.8768, 0.0436], ["P", 0.894, 0.645, 0.0422], ["In", 0.0199, 0.2379, 0.9889], ["In", 0.2459, 0.0327, 0.9986], ["In", 0.0335, 0.7865, 0.9885], ["In", 0.2708, 0.4831, 0.0072], ["In", 0.5002, 0.2613, 0.0047], ["In", 0.7746, 0.9956, 0.9997], ["In", 0.5126, 0.74, 0.0021], ["In", 0.7537, 0.5192, 0.0062], ["Ti", 0.4143, 0.3383, 0.5338], ["O", 0.7756, 0.847, 0.7221], ["Ti", 0.2874, 0.6829, 0.9375], ["O", 0.2159, 0.5386, 0.7658], ["O", 0.6854, 0.5767, 0.5025], ["N", 0.9561, 0.2724, 0.929], ["O", 0.3448, 0.7544, 0.9787], ["O", 0.019, 0.5063, 0.8183], ["Ti", 0.9305, 0.5681, 0.7803], ["Ti", 0.4491, 0.8292, 0.5279], ["O", 0.3573, 0.8788, 0.4831], ["Si", 0.0821, 0.0364, 0.8607], ["Ti", 0.6575, 0.8229, 0.6156], ["Ti", 0.2977, 0.8726, 0.8288], ["Ti", 0.5562, 0.6207, 0.5393], ["O", 0.4508, 0.9792, 0.5646], ["O", 0.5452, 0.7864, 0.9393], ["Ti", 0.306, 0.5145, 0.8094], ["Si", 0.1036, 0.9212, 0.6781], ["Ti", 0.2323, 0.1502, 0.6695], ["N", 0.8627, 0.4399, 0.7537], ["O", 0.4155, 0.8176, 0.6377], ["Ti", 0.0388, 0.3518, 0.6555], ["N", 0.5732, 0.4516, 0.9063], ["O", 0.5777, 0.9611, 0.5058], ["O", 0.541, 0.0097, 0.892], ["O", 0.718, 0.0629, 0.729], ["O", 0.4585, 0.9035, 0.8305], ["Si", 0.8263, 0.3338, 0.931], ["O", 0.1218, 0.1563, 0.8821], ["O", 0.5762, 0.7256, 0.8687], ["O", 0.1762, 0.6762, 0.7013], ["Ti", 0.3155, 0.083, 0.5733], ["Si", 0.9298, 0.5803, 0.6785], ["O", 0.5474, 0.1303, 0.9669], ["Ti", 0.8879, 0.6609, 0.9013], ["O", 0.0068, 0.6616, 0.6472], ["O", 0.2049, 0.5698, 0.9582], ["O", 0.5557, 0.2967, 0.5031], ["N", 0.6168, 0.9115, 0.6651], ["N", 0.2456, 0.6424, 0.6207], ["Si", 0.2351, 0.8911, 0.9109], ["O", 0.0235, 0.4817, 0.6846], ["O", 0.9699, 0.9547, 0.5995], ["O", 0.9274, 0.8826, 0.782], ["Ti", 0.7957, 0.5993, 0.5398], ["O", 0.948, 0.2477, 0.8448], ["Ti", 0.9618, 0.8103, 0.5058], ["Ti", 0.0925, 0.974, 0.5661], ["Ti", 0.9167, 0.8093, 0.7335], ["O", 0.0739, 0.38, 0.601], ["O", 0.5894, 0.0857, 0.7973], ["O", 0.8347, 0.448, 0.958], ["Si", 0.6781, 0.9403, 0.7104], ["Ti", 0.8776, 0.9103, 0.9226], ["Ti", 0.5102, 0.1153, 0.8504], ["O", 0.5978, 0.722, 0.7897], ["O", 0.2826, 0.1066, 0.7192], ["Ti", 0.7136, 0.4549, 0.7791], ["O", 0.8872, 0.8719, 0.4606], ["Ti", 0.5771, 0.8804, 0.7953], ["Ti", 0.2724, 0.2877, 0.8629], ["Ti", 0.5942, 0.6174, 0.9179], ["O", 0.9741, 0.8782, 0.687], ["O", 0.3571, 0.3683, 0.8975], ["O", 0.8047, 0.774, 0.6154], ["N", 0.1638, 0.5471, 0.5477], ["O", 0.6135, 0.143, 0.5588], ["O", 0.3477, 0.3588, 0.4792], ["O", 0.5702, 0.905, 0.7401], ["Ti", 0.6645, 0.5648, 0.6806], ["Ti", 0.7186, 0.7208, 0.8412], ["Ti", 0.4946, 0.8515, 0.8929], ["N", 0.5976, 0.2228, 0.8763], ["O", 0.5958, 0.4554, 0.6508], ["N", 0.7502, 0.9915, 0.9338], ["Ti", 0.8644, 0.2958, 0.7316], ["O", 0.3641, 0.1905, 0.5379], ["Ti", 0.6444, 0.1233, 0.9262], ["Si", 0.1592, 0.4108, 0.5628], ["Si", 0.7083, 0.1243, 0.7752], ["N", 0.6281, 0.5362, 0.7406], ["O", 0.4487, 0.5169, 0.5181], ["O", 0.5316, 0.7287, 0.4961], ["O", 0.9563, 0.9914, 0.8779], ["O", 0.2963, 0.4, 0.5725], ["O", 0.4152, 0.3988, 0.9732], ["O", 0.9502, 0.1995, 0.5348], ["O", 0.8971, 0.7476, 0.9465], ["O", 0.3047, 0.3632, 0.8158], ["N", 0.7104, 0.8818, 0.8232], ["O", 0.2891, 0.9822, 0.9408], ["Si", 0.0306, 0.2662, 0.8853], ["O", 0.217, 0.5661, 0.8529], ["Si", 0.5715, 0.4693, 0.6021], ["O", 0.763, 0.156, 0.4911], ["O", 0.4705, 0.5604, 0.5927], ["O", 0.0326, 0.6982, 0.7714], ["O", 0.867, 0.3391, 0.4749], ["O", 0.1079, 0.1538, 0.4774], ["O", 0.2898, 0.9774, 0.786], ["O", 0.0464, 0.0686, 0.8135], ["Si", 0.5848, 0.0131, 0.5528], ["O", 0.3725, 0.9085, 0.7103], ["O", 0.2691, 0.7531, 0.7957], ["O", 0.4652, 0.6965, 0.7246], ["O", 0.1677, 0.1686, 0.9763], ["O", 0.0147, 0.577, 0.8921], ["Si", 0.4396, 0.4438, 0.9258], ["N", 0.1508, 0.1185, 0.5611], ["O", 0.9647, 0.219, 0.7621], ["N", 0.819, 0.0873, 0.8064], ["O", 0.8097, 0.7485, 0.5189], ["N", 0.8576, 0.7867, 0.8668], ["O", 0.327, 0.1317, 0.6258], ["O", 0.5709, 0.7572, 0.571], ["O", 0.1659, 0.2873, 0.6733], ["O", 0.791, 0.598, 0.8048], ["O", 0.7571, 0.314, 0.5474], ["Ti", 0.9564, 0.8052, 0.6125], ["O", 0.8981, 0.6501, 0.72], ["Si", 0.2817, 0.9772, 0.737], ["O", 0.7401, 0.6129, 0.8908], ["O", 0.1294, 0.3272, 0.524], ["N", 0.1453, 0.8307, 0.6403], ["Ti", 0.314, 0.581, 0.5742], ["Si", 0.0551, 0.6285, 0.5337], ["Ti", 0.2945, 0.8009, 0.6061], ["O", 0.1612, 0.9136, 0.724], ["N", 0.341, 0.8074, 0.8891], ["O", 0.243, 0.9303, 0.5742], ["O", 0.629, 0.6125, 0.973], ["O", 0.8118, 0.5391, 0.66], ["N", 0.5379, 0.3502, 0.5773], ["O", 0.6135, 0.6919, 0.6602], ["Si", 0.0847, 0.1967, 0.5251], ["O", 0.3637, 0.1604, 0.8526], ["N", 0.0071, 0.7428, 0.5638], ["O", 0.7246, 0.2605, 0.7601], ["O", 0.9129, 0.283, 0.6775], ["O", 0.673, 0.9458, 0.5814], ["Si", 0.1473, 0.6904, 0.6535], ["O", 0.6405, 0.4091, 0.8257], ["O", 0.1181, 0.0501, 0.6616], ["Si", 0.6451, 0.3614, 0.8735], ["O", 0.0384, 0.95, 0.513], ["Si", 0.943, 0.1603, 0.8067], ["O", 0.9516, 0.9427, 0.9704], ["Si", 0.0949, 0.5034, 0.8617], ["Ti", 0.4866, 0.8223, 0.6882], ["Ti", 0.1791, 0.6838, 0.757], ["O", 0.4202, 0.5832, 0.9243], ["Si", 0.5286, 0.6287, 0.7609], ["O", 0.1527, 0.7957, 0.9339], ["Si", 0.8385, 0.252, 0.5136], ["N", 0.125, 0.3684, 0.8743], ["N", 0.1802, 0.9366, 0.8648], ["Ti", 0.8595, 0.9327, 0.8276], ["N", 0.9363, 0.5435, 0.5229], ["O", 0.7796, 0.3675, 0.885], ["Si", 0.6239, 0.2745, 0.5464], ["N", 0.3478, 0.7296, 0.5543], ["N", 0.0759, 0.7043, 0.4875], ["O", 0.4445, 0.5645, 0.7928], ["O", 0.7361, 0.2394, 0.9479], ["O", 0.6757, 0.545, 0.5785]]}, "structure_after_r2scan": {"lattice_angstrom": [[11.81, 0.0, 0.0], [0.0, 11.81, 0.0], [0.0, 0.0, 32.483]], "sites_fractional": [["In", 0.9939, 0.0226, 0.4472], ["In", 0.2347, 0.2549, 0.4476], ["In", 0.9504, 0.4873, 0.4662], ["In", 0.2291, 0.7617, 0.4568], ["In", 0.4801, 0.9795, 0.4545], ["In", 0.7132, 0.2491, 0.4509], ["In", 0.4582, 0.4804, 0.451], ["In", 0.7386, 0.753, 0.4598], ["P", 0.1035, 0.3899, 0.4127], ["P", 0.3734, 0.1237, 0.4108], ["P", 0.1243, 0.8884, 0.4064], ["P", 0.3564, 0.6316, 0.4117], ["P", 0.6085, 0.385, 0.4069], ["P", 0.8594, 0.1375, 0.4046], ["P", 0.619, 0.8706, 0.4103], ["P", 0.8617, 0.6209, 0.4128], ["In", 0.9993, 0.2535, 0.3634], ["In", 0.2535, 0.0015, 0.362], ["In", 0.9962, 0.748, 0.3671], ["In", 0.2411, 0.4988, 0.3646], ["In", 0.4968, 0.2464, 0.3626], ["In", 0.7479, 0.9952, 0.3635], ["In", 0.4947, 0.7444, 0.3645], ["In", 0.7494, 0.5002, 0.3632], ["P", 0.125, 0.125, 0.3181], ["P", 0.375, 0.375, 0.3181], ["P", 0.125, 0.625, 0.3181], ["P", 0.375, 0.875, 0.3181], ["P", 0.625, 0.125, 0.3181], ["P", 0.875, 0.375, 0.3181], ["P", 0.625, 0.625, 0.3181], ["P", 0.875, 0.875, 0.3181], ["In", 0.0, 0.0, 0.2727], ["In", 0.25, 0.25, 0.2727], ["In", 0.0, 0.5, 0.2727], ["In", 0.25, 0.75, 0.2727], ["In", 0.5, 0.0, 0.2727], ["In", 0.75, 0.25, 0.2727], ["In", 0.5, 0.5, 0.2727], ["In", 0.75, 0.75, 0.2727], ["P", 0.125, 0.375, 0.2272], ["P", 0.375, 0.125, 0.2272], ["P", 0.125, 0.875, 0.2272], ["P", 0.375, 0.625, 0.2272], ["P", 0.625, 0.375, 0.2272], ["P", 0.875, 0.125, 0.2272], ["P", 0.625, 0.875, 0.2272], ["P", 0.875, 0.625, 0.2272], ["In", 0.0, 0.25, 0.1818], ["In", 0.25, 0.0, 0.1818], ["In", 0.0, 0.75, 0.1818], ["In", 0.25, 0.5, 0.1818], ["In", 0.5, 0.25, 0.1818], ["In", 0.75, 0.0, 0.1818], ["In", 0.5, 0.75, 0.1818], ["In", 0.75, 0.5, 0.1818], ["P", 0.125, 0.125, 0.1363], ["P", 0.375, 0.375, 0.1363], ["P", 0.125, 0.625, 0.1363], ["P", 0.375, 0.875, 0.1363], ["P", 0.625, 0.125, 0.1363], ["P", 0.875, 0.375, 0.1363], ["P", 0.625, 0.625, 0.1363], ["P", 0.875, 0.875, 0.1363], ["In", 0.0036, 0.9956, 0.0886], ["In", 0.2455, 0.2513, 0.0904], ["In", 0.0006, 0.5043, 0.0885], ["In", 0.2594, 0.7414, 0.0901], ["In", 0.5012, 0.9985, 0.0912], ["In", 0.7594, 0.2427, 0.0909], ["In", 0.5105, 0.4887, 0.0938], ["In", 0.758, 0.7461, 0.0896], ["P", 0.1164, 0.3688, 0.0435], ["P", 0.3769, 0.1264, 0.0479], ["P", 0.1453, 0.8779, 0.0444], ["P", 0.3901, 0.6089, 0.0492], ["P", 0.6366, 0.3713, 0.0467], ["P", 0.8843, 0.1278, 0.0414], ["P", 0.6248, 0.8703, 0.045], ["P", 0.8953, 0.6431, 0.04], ["In", 0.0207, 0.2319, 0.9888], ["In", 0.2408, 0.0281, 0.998], ["In", 0.0399, 0.7797, 0.9873], ["In", 0.2727, 0.4714, 0.0063], ["In", 0.5016, 0.2517, 0.0049], ["In", 0.7432, 0.0069, 0.003], ["In", 0.5138, 0.7302, 0.0008], ["In", 0.7564, 0.5098, 0.0059], ["Ti", 0.4218, 0.3282, 0.5314], ["O", 0.7766, 0.8247, 0.7231], ["Ti", 0.2914, 0.6726, 0.9372], ["O", 0.2105, 0.5186, 0.7651], ["O", 0.699, 0.6101, 0.5048], ["N", 0.9555, 0.252, 0.9283], ["O", 0.3454, 0.7474, 0.9783], ["O", 0.0192, 0.4835, 0.8184], ["Ti", 0.9326, 0.5453, 0.7796], ["Ti", 0.4415, 0.8207, 0.5279], ["O", 0.3518, 0.879, 0.4849], ["Si", 0.0827, 0.0184, 0.8591], ["Ti", 0.6612, 0.7992, 0.6143], ["Ti", 0.3005, 0.8596, 0.8277], ["Ti", 0.561, 0.6134, 0.5363], ["O", 0.4506, 0.9634, 0.5679], ["O", 0.5504, 0.7742, 0.9379], ["Ti", 0.3048, 0.4868, 0.8071], ["Si", 0.1029, 0.914, 0.679], ["Ti", 0.2381, 0.1395, 0.6698], ["N", 0.868, 0.4185, 0.7511], ["O", 0.4201, 0.8029, 0.638], ["Ti", 0.0496, 0.3374, 0.6541], ["N", 0.5776, 0.4424, 0.9057], ["O", 0.5766, 0.9466, 0.5088], ["O", 0.5478, 0.9976, 0.8911], ["O", 0.7189, 0.0441, 0.7292], ["O", 0.463, 0.8818, 0.8294], ["Si", 0.8291, 0.3195, 0.9316], ["O", 0.1192, 0.1351, 0.8829], ["O", 0.5822, 0.7088, 0.8681], ["O", 0.1691, 0.6663, 0.7034], ["Ti", 0.3184, 0.0739, 0.573], ["Si", 0.9351, 0.5639, 0.6771], ["O", 0.5623, 0.1098, 0.9728], ["Ti", 0.8981, 0.6543, 0.8986], ["O", 0.0075, 0.6512, 0.6462], ["O", 0.2081, 0.5602, 0.9577], ["O", 0.5784, 0.2691, 0.502], ["N", 0.6223, 0.8875, 0.6658], ["N", 0.2485, 0.6334, 0.6236], ["Si", 0.2358, 0.8803, 0.9102], ["O", 0.0321, 0.4686, 0.6825], ["O", 0.9745, 0.9449, 0.6012], ["O", 0.933, 0.8714, 0.7799], ["Ti", 0.8047, 0.6284, 0.5484], ["O", 0.9497, 0.2299, 0.8438], ["Ti", 0.9672, 0.8108, 0.4998], ["Ti", 0.0922, 0.962, 0.5648], ["Ti", 0.9206, 0.7922, 0.7333], ["O", 0.0876, 0.3651, 0.5996], ["O", 0.5901, 0.0866, 0.7977], ["O", 0.8435, 0.4271, 0.9616], ["Si", 0.6813, 0.9204, 0.7112], ["Ti", 0.8923, 0.9177, 0.9278], ["Ti", 0.5159, 0.1059, 0.8505], ["O", 0.6012, 0.6869, 0.7892], ["O", 0.2953, 0.0903, 0.7178], ["Ti", 0.7166, 0.4246, 0.7767], ["O", 0.8984, 0.8636, 0.4539], ["Ti", 0.5778, 0.842, 0.7945], ["Ti", 0.2759, 0.2719, 0.8632], ["Ti", 0.6003, 0.6092, 0.9175], ["O", 0.9736, 0.8692, 0.6877], ["O", 0.3616, 0.3633, 0.8944], ["O", 0.8091, 0.7355, 0.602], ["N", 0.1665, 0.5404, 0.5486], ["O", 0.6105, 0.1252, 0.5639], ["O", 0.3591, 0.3489, 0.4772], ["O", 0.5733, 0.8856, 0.7409], ["Ti", 0.6707, 0.5431, 0.6783], ["Ti", 0.727, 0.6914, 0.8389], ["Ti", 0.5015, 0.8382, 0.8908], ["N", 0.6004, 0.2121, 0.878], ["O", 0.6004, 0.4389, 0.647], ["N", 0.7549, 0.9867, 0.9378], ["Ti", 0.8722, 0.2757, 0.7288], ["O", 0.3724, 0.1797, 0.5373], ["Ti", 0.6474, 0.1101, 0.9274], ["Si", 0.1675, 0.4023, 0.5609], ["Si", 0.7101, 0.1101, 0.7746], ["N", 0.6319, 0.5075, 0.7378], ["O", 0.4729, 0.4974, 0.5143], ["O", 0.5115, 0.7173, 0.4956], ["O", 0.9559, 0.9717, 0.8759], ["O", 0.3059, 0.3934, 0.5688], ["O", 0.4176, 0.3862, 0.9714], ["O", 0.9627, 0.1965, 0.5385], ["O", 0.9049, 0.7552, 0.9418], ["O", 0.3005, 0.3363, 0.8134], ["N", 0.7108, 0.8575, 0.8214], ["O", 0.2771, 0.9783, 0.9397], ["Si", 0.0308, 0.2464, 0.8847], ["O", 0.2196, 0.544, 0.8504], ["Si", 0.5763, 0.4584, 0.5984], ["O", 0.7803, 0.1397, 0.4955], ["O", 0.4741, 0.5492, 0.5901], ["O", 0.03, 0.6803, 0.7736], ["O", 0.8605, 0.3378, 0.4823], ["O", 0.1102, 0.1479, 0.4767], ["O", 0.2945, 0.9657, 0.7861], ["O", 0.0489, 0.052, 0.8122], ["Si", 0.5851, 0.9953, 0.5562], ["O", 0.374, 0.8842, 0.7126], ["O", 0.2696, 0.7384, 0.7957], ["O", 0.4744, 0.6731, 0.7226], ["O", 0.1787, 0.1784, 0.9811], ["O", 0.0206, 0.5606, 0.8922], ["Si", 0.4437, 0.4345, 0.9245], ["N", 0.1579, 0.1073, 0.5602], ["O", 0.9685, 0.2002, 0.7609], ["N", 0.82, 0.07, 0.8056], ["O", 0.824, 0.7697, 0.5195], ["N", 0.8713, 0.7529, 0.856], ["O", 0.3305, 0.1224, 0.6254], ["O", 0.5725, 0.7464, 0.5705], ["O", 0.1757, 0.2784, 0.675], ["O", 0.7922, 0.5687, 0.803], ["O", 0.7632, 0.2889, 0.5545], ["Ti", 0.9621, 0.7942, 0.6102], ["O", 0.9044, 0.6313, 0.7192], ["Si", 0.2858, 0.9627, 0.7369], ["O", 0.7493, 0.6025, 0.8917], ["O", 0.1401, 0.319, 0.522], ["N", 0.1466, 0.8206, 0.6425], ["Ti", 0.3148, 0.5736, 0.577], ["Si", 0.0643, 0.6302, 0.5343], ["Ti", 0.2946, 0.7936, 0.6079], ["O", 0.1614, 0.9074, 0.7247], ["N", 0.3465, 0.7999, 0.89], ["O", 0.2418, 0.9215, 0.576], ["O", 0.6335, 0.6048, 0.9731], ["O", 0.8182, 0.5204, 0.6585], ["N", 0.5412, 0.338, 0.5744], ["O", 0.6258, 0.6721, 0.6571], ["Si", 0.0934, 0.1885, 0.5247], ["O", 0.3666, 0.1447, 0.8552], ["N", 0.0321, 0.7512, 0.5639], ["O", 0.7306, 0.2453, 0.7579], ["O", 0.9252, 0.2663, 0.6753], ["O", 0.6762, 0.9294, 0.5844], ["Si", 0.1472, 0.6809, 0.6552], ["O", 0.645, 0.3902, 0.8249], ["O", 0.1204, 0.0427, 0.6626], ["Si", 0.6494, 0.3503, 0.8738], ["O", 0.0354, 0.9503, 0.5117], ["Si", 0.9446, 0.1423, 0.8056], ["O", 0.9778, 0.9506, 0.9696], ["Si", 0.0969, 0.484, 0.8611], ["Ti", 0.4897, 0.8037, 0.6886], ["Ti", 0.176, 0.665, 0.759], ["O", 0.4252, 0.5737, 0.9248], ["Si", 0.5318, 0.5979, 0.7583], ["O", 0.1565, 0.782, 0.9331], ["Si", 0.8467, 0.2405, 0.5187], ["N", 0.1268, 0.3488, 0.8751], ["N", 0.1807, 0.9189, 0.8634], ["Ti", 0.8591, 0.9117, 0.8256], ["N", 0.9346, 0.5584, 0.5287], ["O", 0.7832, 0.3575, 0.8861], ["Si", 0.6308, 0.2528, 0.5486], ["N", 0.343, 0.7205, 0.5567], ["N", 0.0828, 0.6971, 0.4871], ["O", 0.4424, 0.5361, 0.7888], ["O", 0.7339, 0.2295, 0.9482], ["O", 0.6788, 0.5328, 0.5748]]}, "definitions": "The barrier for holes is the channel's valence edge less the insulator's, and that for electrons is the insulator's conduction edge less the channel's. By our own rule, the glass's valence edge passes over one filled level for every 20 anions, which in oxides usually puts it 0.2 to 0.7 eV under the highest, and with nitrogen can put it further. Its conduction edge passes over up to as many empty levels that are spread over fewer than ten atoms.", "run_times": ["r²SCAN and HSE06 on the channel's crystal in our DFT code (8 atoms): 28 s on 16 vCPUs (AMD EPYC).", "melt, quench and vibrations of the glass with PET-MAD, 6 runs (113 atoms): 1,363 to 2,914 s each on 4 vCPUs (AMD EPYC, Intel Xeon).", "r²SCAN relaxation of the glass in our DFT code, 6 runs (113 atoms): 298 to 844 s each on 16 vCPUs (Intel Xeon).", "levels of the glass in our DFT code, once with HSE06 and twice with dielectric-dependent PBE0, 6 runs (113 atoms): 553 to 2,884 s each on 16 vCPUs (AMD EPYC, Intel Xeon).", "melt and quench of the insulator on the channel with PET-MAD, 10 runs (254 atoms): 646 to 1,513 s each on 16 vCPUs (AMD EPYC, Intel Xeon).", "r²SCAN relaxation of the stack in our DFT code, 10 runs (254 atoms): 183 to 639 s each on 16 vCPUs (AMD EPYC, Intel Xeon)."]}